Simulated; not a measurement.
{"formula": "Ca6Sb2AsP", "space_group": "P2_1/c", "property": "Mössbauer parameters", "of": {"nucleus": "121Sb"}, "method": {"name": "r²SCAN+rVV10", "program": "dft", "known_error": "In our tests its isomer shifts missed 16 measured ones by 0.5 mm/s on average, and its quadrupole couplings missed 83 measured ones of various elements, three of them Sb's, by 10% in the median."}, "notes": ["The parameters are for atoms at rest. Velocities are for the γ ray of 37.13 keV. The coupling is eQVzz, for the ground level's tabulated quadrupole moment Q of −543 mb (Stone, IAEA, INDC(NDS)-0833, 2021).", "The isomer shift is against InSb, from the density at the nucleus by a straight line that is fitted to the measured shifts of 16 sites. In our tests that line put InSb itself at +0.47 mm/s, and not at zero. How well it ranks similar crystals hasn't been tested.", "Spin–orbit coupling is left out, which can move the gradients at and beside Sb. In our tests it moved some heavy elements' by next to nothing, and Bi's in Bi₂Se₃ by over half.", "The remaining notes are on the crystal's structure and ground state.", "The gap in r²SCAN+rVV10 is typically 20 to 30% too narrow, by our tests."], "values": {"sites": {"Sb": {"isomer_shift_mm_per_s": 1.31, "quadrupole_coupling_mm_per_s": 2.13, "Vzz_1e21_V_per_m2": -4.86, "asymmetry": 0.41, "Vzz_axis": "at 66° to its shortest bond (to Ca)"}}}, "structure": {"cell": {"a": 7.446, "b": 7.862, "c": 12.933, "beta": 125.13}, "sites": [["Ca", "4e", 0.1357, 0.1926, 0.4413], ["Ca", "4e", 0.251, 0.6976, 0.4402], ["Ca", "4e", 0.3712, 0.0525, 0.2526], ["Sb", "4e", 0.2296, 0.0696, 0.7498], ["As", "2a", 0, 0, 0], ["P", "2d", 0.5, 0, 0.5]], "relaxed_in": "r²SCAN+rVV10", "starting_structure": "a calculated one from the Alexandria database"}, "ground_state": {"method": "r²SCAN+rVV10", "program": "dft", "energy_above_hull_meV_per_atom": 13, "magnetic_order": "none"}, "notes_on_the_results": {"notes": ["By Löwdin's projections, Sb's valence shell holds 1.61 s and 4.33 p electrons, of which the p orbital along the axis of Vzz holds 1.45 electrons, and the two across it 1.44 each on average. These counts move charge from anions to cations, so they compare only between sites with like neighbours, and to about 0.03 electron. In our tests an imbalance of under 0.2 electron followed the gradient poorly. In a few test crystals an s electron was worth about −19 mm/s of shift, and a p electron +1."]}, "run_times": {"this_property": ["r²SCAN+rVV10 single point with electric field gradients (20 atoms, 72 k-points): 21 s on 16 vCPUs (AMD EPYC).", "r²SCAN+rVV10 single point (20 atoms, 72 k-points): 32 s on 16 vCPUs (AMD EPYC).", "Together these used 14 vCPU-minutes."]}}